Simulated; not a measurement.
{"capacitor": "A film of wurtzite Ga₀.₆₇Sc₀.₃₃N (0001), 8 cation planes thick, at the polar bulk's lattice, between Al-ended NiAl(001) electrodes", "model": "It's a periodic stack at 0 K, which starts as one domain with abrupt, coherent interfaces, though the search may move their outermost anions. One slab of the electrode joins the film's top to the next image's bottom, which shorts the capacitor. The cell's area is 85.2 Å², each plane has 9 of the film's cations, and the electrodes are strained onto it. The alloy is one ordered arrangement, with the same composition in every layer, and its rarer cations in zigzag chains of neighbours across the film, so its gap can differ from a random alloy's. Unless a change is named, the film starts stoichiometric, in whole bilayers. Polarisation is counted from the flat, layered form's, so it points to the metal-polar face.", "method": "Plane-wave PAW DFT in VASP 6.6.1 at 520 eV, with 2 irreducible k-points, Gaussian smearing of 0.15 eV and no spin. For each face the learned potential PET-MAD proposed structures, from a basin-hopping search of the registry and the outermost atoms' places, at one orientation of the electrode. Where it found several low ones, they were ranked by three DFT steps each, in a film of 6 cation planes whose middle was held as in the bulk. The whole stack's atoms and its third cell vector were then relaxed in r²SCAN+rVV10, with PET-MAD proposing the steps. Every other method is a single point on that structure. A barrier is the distance from the Fermi level to the film's band edge, extrapolated to its outermost cations along the straight line of the electrostatic potential at its middle's atoms, whose slope is the field. In a polar (001) fluorite that line is fitted with a tail from each face, which falls to 31% a plane, so its field is the one that the middle would have without the faces' distortions. r²SCAN+rVV10's edges are those of a crystal that repeats the film's middle, on a Γ-centred mesh and without spin–orbit coupling. Each other method's edges are those, moved by its difference from r²SCAN+rVV10 in the bulk. r²SCAN+rVV10, PBEsol, LDA and RPBE, whose gaps are too small, are each self-consistent in the whole stack. The values with HSE06's edges keep r²SCAN+rVV10's potential and Fermi level in the stack. The polarisation is the Berry phase of the crystal that repeats the middle, and the displacement field adds the electrons' response to the film's field, by PBEsol's optical permittivity. A layer's offset is null where it lacks a fifth or more of the bulk's anions. A contact is a pair within 1.2 times the sum of its covalent radii, and isn't a bond where anions lie between two metals.", "known_errors": "These ideal interfaces miss our marks against measured ones, which are rough, oxidised and full of defects. Our 52 barriers with HSE06's edges are a mean of 0.6 eV (28%) off, counting three that we couldn't calculate as wholly wrong, and their changes between electrodes 0.47 eV (94%), with 71% of signs right. In GaN the Fermi level always came out too near the valence band, by up to 1.2 eV. In our own tests, HSE06 in the whole stack differed from its edges alone by a mean of 0.15 eV, and by up to 0.7 (25%). An electrode twice as thick moved two stacks' barriers by up to 0.07 eV (3%), and Quantum ESPRESSO matched VASP's PBEsol barriers to a mean of 0.01 eV (under 1%). The barriers' changes on switching also miss our mark. Eight are a mean of 0.7 eV (130%) from measured ones, which is worse than guessing no change. SrRuO₃'s screening length on BaTiO₃ is 2.1 and 3.4 times two measured ones. An electrode twice as thick moved two stacks' changes by 0.05 eV (14 and 10%). Faces of nearly the same energy can have very different barriers, and the search can miss a lower one. Between HfO₂, Hf₀.₅Zr₀.₅O₂ and ZrO₂ on one electrode, beyond the usual shift between those films, 30% of the barriers differed by over 0.25 eV (14% of their mean), and the worst by 2.5 eV, which can reverse the change on switching. So such a difference may come from the face that was found, and not from the film or electrode.", "numerical_checks": "The relaxation took 5 DFT points, and left a largest force of 0.022 eV/Å. A single point with spin ended with no moment over 0.05 µB. A finer k-mesh moves PBEsol's barriers by up to 0.021 eV (0.7% of its gap), and the voltage across the film from 0.929 to 0.904 V (by 3%).", "the_film's_bulk": {"lattice": "stress-free", "atoms_in_its_cell": 12, "that_cell's_r²SCAN+rVV10_edges_A": [5.725, 5.725, 5.174], "angles_deg": [90.0, 90.0, 120.0], "gaps_eV": {"r²SCAN+rVV10": 3.49, "PBEsol": 3.05, "LDA": 3.09, "RPBE": 3.19, "HSE06": 4.32}, "the_polar_phase's_r²SCAN+rVV10_polarisation_across_the_film_uC_per_cm2": 114.9, "its_PBEsol_optical_permittivity": 6.32}, "the_electrodes": {"crystal": "CsCl-type NiAl", "face": "Al-ended NiAl(001)", "r²SCAN+rVV10_bulk_a_b_c_A": [2.857, 2.857, 2.857], "principal_strains_to_fit_the_film_percent": [4.1, 0.2], "atomic_planes": 7, "atoms_in_its_first_plane": {"Al": 10}}, "on_switching": {"about": "The downward state is the upward one inverted. Each polarity has its own lowest interfaces, so these include any change in their bonding or registry, which a real electrode may not follow. The effective screening length is ε₀ times the barrier's change over the displacement field's, and is negative where that bonding outweighs the imperfect screening.", "either_electrode": {"electron_barrier_with_the_polarisation_pointing_away_less_towards_it_eV": {"r²SCAN+rVV10": -1.05, "PBEsol": -0.93, "LDA": -0.93, "RPBE": -0.94, "the_methods_agree_in_sign": "yes", "PBEsol_on_a_finer_k-mesh": -0.9}, "r²SCAN+rVV10_effective_screening_length_A": -0.038}}, "polarised_upwards": {"outcome": "It stays polar, with 104% of the bulk's polarisation across its middle.", "between_the_outermost_cation_planes_A": 18.22, "barriers_at_the_bottom_and_top_eV": {"HSE06's edges on r²SCAN+rVV10's line-up": {"for_electrons": [1.19, 2.24], "for_holes": [3.15, 2.09]}, "r²SCAN+rVV10": {"for_electrons": [0.86, 1.91], "for_holes": [2.64, 1.59]}, "PBEsol": {"for_electrons": [0.66, 1.59], "for_holes": [2.4, 1.48]}, "LDA": {"for_electrons": [0.68, 1.61], "for_holes": [2.42, 1.49]}, "RPBE": {"for_electrons": [0.77, 1.71], "for_holes": [2.43, 1.49]}, "PBEsol_on_a_finer_k-mesh": {"for_electrons": [0.66, 1.56], "for_holes": [2.4, 1.5]}}, "upward_field_in_the_film_MV_per_cm": {"r²SCAN+rVV10": 5.8, "PBEsol": 5.1, "LDA": 5.1, "RPBE": 5.2}, "r²SCAN+rVV10_in_the_middle": {"upward_polarisation_of_its_structure_at_no_field_uC_per_cm2": 119.2, "upward_displacement_field_uC_per_cm2": 122.5, "strain_across_the_film_percent": 0.4}, "r²SCAN+rVV10_cation_planes_from_the_bottom": {"height_A": [0.0, 2.61, 5.2, 7.8, 10.4, 12.99, 15.59, 18.22], "cations'_offset_above_their_layer's_anions_A": [0.63, 0.61, 0.61, 0.6, 0.61, 0.61, 0.6, 0.65], "that_offset_in_the_bulk_A": [0.58, 0.58, 0.58, 0.58, 0.58, 0.58, 0.58, 0.58], "states_at_the_Fermi_level_per_eV_and_cation": [0.024, 0.0023, 0.00055, 0.00014, 0.00017, 0.0011, 0.0079, 0.039], "cations'_mean_Bader_charge_e": [1.67, 1.69, 1.69, 1.7, 1.7, 1.69, 1.69, 1.21]}, "r²SCAN+rVV10_interfaces": {"bottom": {"outermost_cations_to_the_electrode's_first_plane_A": 2.54, "that_plane's_buckling_A": 0.48, "outermost_non-metals'_heights_beyond_those_cations_A": {"N": [0.54, 0.54, 0.6, 0.61, 0.61, 0.66, 0.66, 0.73, 0.75]}, "contacts_from_the_film_to_the_electrode": [{"pair": "N–Al", "per_nm2": 10.6, "shortest_and_mean_A": [1.88, 1.93]}, {"pair": "Ga–Al", "per_nm2": 2.3, "shortest_and_mean_A": [2.88, 2.88]}, {"pair": "Sc–Al", "per_nm2": 9.4, "shortest_and_mean_A": [2.93, 3.11]}], "Bader_charge_of_the_electrode's_nearer_half_e_per_nm2": 6.95, "outermost_non-metals'_mean_Bader_charges_e": {"N": -1.88}, "search": "PET-MAD relaxed 192 structures, and DFT tried 2. In J/m² over the chosen one they had 0.00, 0.19 in r²SCAN+rVV10, roughly, and 0.00, 0.27 on PET-MAD."}, "top": {"outermost_cations_to_the_electrode's_first_plane_A": 2.64, "that_plane's_buckling_A": 0.18, "outermost_non-metals'_heights_beyond_those_cations_A": {"N": [-0.71, -0.7, -0.68, -0.67, -0.65, -0.65, -0.63, -0.58, -0.58]}, "contacts_from_the_film_to_the_electrode": [{"pair": "Ga–Al", "per_nm2": 7.0, "shortest_and_mean_A": [2.57, 2.67]}, {"pair": "Sc–Al", "per_nm2": 4.7, "shortest_and_mean_A": [2.95, 3.05]}], "Bader_charge_of_the_electrode's_nearer_half_e_per_nm2": 0.02, "outermost_non-metals'_mean_Bader_charges_e": {"N": -1.66}, "search": "PET-MAD relaxed 192 structures, and DFT tried 4. In J/m² over the chosen one they had 0.00, 0.18, 0.10, 0.03 in r²SCAN+rVV10, roughly, and 0.00, 0.04, 0.05, 0.06 on PET-MAD."}}, "r²SCAN+rVV10_structure": {"formula": "Sc24N72Ga48Al40Ni30", "cell_A": [[5.725, 0.0, 0.0], [-2.862, 14.874, 0.0], [-0.036, 1.442, 31.785]], "only_these_atoms_are_printed": "those from 0.7 Å inside the outermost cations' planes to 3.7 Å outside", "atoms_x_y_z_A": "Al 1.81 4.98 -2.90; Al 1.77 7.65 -2.55; Al 1.77 2.29 -2.54; Al -1.08 7.99 -2.54; Al 4.70 4.97 -2.54; Al 4.65 1.93 -2.54; Al -1.00 11.14 -2.49; Al 1.87 13.67 -2.49; Al -0.98 14.20 -2.42; Al 1.89 10.61 -2.42; N 1.80 6.87 -0.75; N 1.80 3.05 -0.73; N -1.06 8.13 -0.66; N 4.66 1.80 -0.66; N -0.94 11.55 -0.61; N 1.92 13.25 -0.61; N -0.88 4.96 -0.60; N -0.84 14.70 -0.54; N 2.03 10.10 -0.54; Sc 2.78 4.96 -0.13; Ga -0.01 6.64 -0.02; Ga -0.02 3.29 -0.01; Sc 0.01 9.82 -0.01; Sc 0.01 0.10 0.00; Ga 2.87 8.34 0.02; Ga 2.87 1.58 0.03; Ga 0.10 13.09 0.06; Ga 2.96 11.71 0.06; N 2.96 1.75 17.55; N 2.96 8.16 17.55; N 0.09 3.21 17.57; N 0.08 6.70 17.57; N 2.82 4.95 17.59; N -0.06 9.93 17.64; N 2.80 14.86 17.65; Sc -0.88 14.87 18.08; Sc 1.98 9.92 18.08; Sc -0.91 4.95 18.21; Ga 1.96 3.29 18.26; Ga 1.95 6.61 18.26; Ga -0.91 11.63 18.27; Ga 1.95 13.15 18.27; Ga -0.94 8.24 18.30; Ga 4.79 1.67 18.30; Al 1.78 12.41 20.80; Al -1.08 12.35 20.80; Al 1.80 3.33 20.83; Al 1.80 6.50 20.83; Al -1.11 9.35 20.85; Al 4.61 0.50 20.86; Al 4.62 3.25 20.87; Al -1.12 6.58 20.87; Al 1.81 9.37 20.97; Al 1.80 0.47 20.98"}}, "run_times": ["r²SCAN+rVV10 relaxation of the film's bulk crystal in VASP (12 atoms): 2,626 s on 32 vCPUs (AMD EPYC).", "r²SCAN+rVV10, PBEsol, LDA, RPBE, TASK band edges of the film's bulk crystal in VASP (12 atoms): 239 s on 32 vCPUs (AMD EPYC).", "HSE06 band edges of the film's bulk crystal in VASP (12 atoms): 3,749 s on 32 vCPUs (AMD EPYC).", "r²SCAN+rVV10 Berry phases and PBEsol optical permittivity of the film's bulk crystal in VASP (12 atoms): 886 s on 32 vCPUs (AMD EPYC).", "r²SCAN+rVV10 relaxation of an electrode's bulk crystal in VASP (2 atoms): 205 s on 16 vCPUs (AMD EPYC).", "search for an interface's structure with the learned potential PET-MAD, 2 runs (142 atoms): 449 to 783 s each on 32 vCPUs (AMD EPYC, Intel Xeon).", "first relaxation of a capacitor with the learned potential PET-MAD, 6 runs (178 to 214 atoms): 17 to 20 s each on 8 vCPUs (AMD EPYC).", "r²SCAN+rVV10 relaxation of a capacitor in VASP, with steps from PET-MAD, 6 runs (178 to 214 atoms): 3,048 to 9,654 s each on 32 vCPUs (AMD EPYC, Intel Xeon).", "r²SCAN+rVV10 single point of a capacitor in VASP, with Bader charges by critic2 (214 atoms): 2,489 s on 32 vCPUs (AMD EPYC).", "PBEsol, LDA, RPBE single points of a capacitor in VASP (214 atoms): 2,922 s on 32 vCPUs (AMD EPYC).", "PBEsol single point of a capacitor in VASP (214 atoms): 2,998 s on 32 vCPUs (AMD EPYC).", "r²SCAN+rVV10 single point of a capacitor with spin in VASP (214 atoms): 4,013 s on 32 vCPUs (AMD EPYC).", "r²SCAN+rVV10 band edges and Berry phase of a crystal that repeats the film's middle in VASP (12 atoms): 106 s on 32 vCPUs (Intel Xeon)."]}